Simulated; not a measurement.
{"molecule": "Zn(allyl)2", "what": "The cross section and rate for the ionisation of bis(allyl)zinc by electrons, with its polarisability, in the gas", "formula": "C6H10Zn", "ligands": {"allyl": "allyl"}, "about": "Each species is calculated as one molecule in vacuum, in its lowest form found. Molecules are chosen to fill series, and some have never been made.", "series": ["The ions of M(allyl)2, in the gas", "The ions of Zn(allyl)X, in the gas", "The ions of ZnX2, in the gas", "The ions of Zn(allyl)₂₋ₙMeₙ, in the gas", "The ions of Zn(allyl)₂₋ₙClₙ, in the gas"], "method": {"structure": "The lowest form found of the neutral, a singlet, from starts that the learned potential OrbMol-v2 proposed. It was relaxed in ωB97X-D3(BJ), in PySCF.", "cross_section": "The binary-encounter-Bethe (BEB) model of Kim and Rudd (Phys. Rev. A 50, 3954), a formula with no fitted constant, on the binding and kinetic energies of Hartree–Fock orbitals from PySCF 2.15.1. Those are in def2-TZVP. The level with the largest share (99%) of the orbital that ωB97X-D3(BJ)'s ion lacks is moved to ωB97M-V's vertical ionisation energy, as is any that lies above that, and the others keep Hartree–Fock's energies, which are often too deep. The rates depend strongly on those levels, so they're rougher than the peak. It's the total over all the ions that a collision gives, but leaves out excitation followed by autoionisation. Orbitals of like energies are listed together. Atoms beyond Ne have that basis uncontracted, and SBKJC core potentials, after Huo and Kim (Chem. Phys. Lett. 319, 576). Ionisation from those cores is left out.", "on_G₀W₀'s_levels": "The same sum, on ωB97X-D3(BJ)'s orbitals in that basis, with their binding energies from PySCF's G₀W₀ (density-fitted, by analytic continuation), and with no level moved. Each estimates a band of the photoelectron spectrum, without spin–orbit coupling, though beyond about 20 eV a real band often breaks up into satellites. Levels that DFT puts deeper than 40 eV only keep DFT's energies, and are marked so. A level's make-up is Löwdin's, in the free atoms' orbitals.", "dipole_and_polarisability": "ωB97M-V without its VV10 term, in PySCF, with all electrons in x2c-TZVPPall and diffuse functions. The polarisability is the electronic part alone, from the dipole in small static fields."}, "checks_against_measurements": ["On 13 measured peak cross sections of main-group molecules (etchants, CO2 and halides of Si, Ga, Ge and Sn), BEB on Hartree–Fock's levels is off by a mean of 1.54 Å² (20.6%), and it misses the limits that were set beforehand (20% in values, 50% in their differences, and 85% of those with the right sign). Its mean signed error is -9.8%, and its largest is 3.71 Å². Its differences between related molecules are 38% off, and 10 of the 11 that are clearly not zero have the right sign. On those 13, BEB on G₀W₀'s levels is off by 22.7%, and misses the limits too. On 7 more (alcohols, oxides of nitrogen and C2H2), which are too few to judge, the two are off by 12.5% and 20.6%, or 16.1% and 19.5% with a rough value for SiMe4.", "The rates, and the cross sections away from the peak, aren't checked.", "On 240 measured photoelectron bands up to 20 eV, of 50 small closed-shell molecules with no metal (matched in order), G₀W₀ is off by a mean of 0.24 eV (1.6%) and at most 1.0 eV, which passes the limit of 3% that was set beforehand. On 58 measured first bands of closed shells, many with heavy atoms, G₀W₀ is off by a mean of 0.15 eV (1.3%) and at most 0.5 eV, which passes the limit of 3% that was set beforehand. Radicals' aren't checked.", "On 16 measured polarisabilities (of hydrides, halides, three metallocenes and OsO4), ωB97M-V is off by a mean of 0.31 Å³ (3.6%), which passes the limit of 6% that was set beforehand, as do its trends. It had no case like this one, so this counts as unchecked."], "vertical_ionisation_energy_eV": {"ωB97M-V": 8.12, "PBE0-D3(BJ)": 7.72, "r²SCAN-D4": 7.54, "B2GP-PLYP-D3(BJ)": 7.96, "CCSD(T)": 8.18}, "Hartree–Fock_orbitals_[binding_eV,kinetic_eV,electrons]": [[8.3, 30.7, 2, "moved to the ionisation energy"], [9.0, 28.8, 2], [11.8, 28.3, 2], [12.8, 32.1, 2], [13.2, 31.5, 4], [14.0, 34.5, 2], [14.1, 29.8, 2], [15.6, 33.2, 4], [16.9, 31.0, 2], [17.0, 27.2, 2], [20.0, 69.0, 2], [20.1, 47.3, 2], [21.2, 232.3, 2], [21.5, 295.2, 8], [24.5, 37.3, 2], [24.9, 50.8, 2], [28.6, 39.7, 4], [106.0, 151.2, 6], [158.3, 79.2, 2], [305.2, 435.9, 12]], "BEB_cross_section_Å²": {"10 eV": 0.604, "12 eV": 1.42, "15 eV": 3.22, "20 eV": 6.9, "30 eV": 12.3, "50 eV": 16.9, "70 eV": 17.8, "100 eV": 17.4, "200 eV": 14.0, "500 eV": 8.45, "1000 eV": 5.23}, "its_peak": {"eV": 74, "Å²": 17.9}, "BEB_rate_coefficient_for_Maxwellian_electrons_m³_per_s": {"kT = 2 eV": {"value": 7.7e-16, "with_the_methods'_highest_and_lowest_ionisation_energies": [7.5e-16, 9.8e-16]}, "kT = 3 eV": {"value": 4.9e-15, "with_the_methods'_highest_and_lowest_ionisation_energies": [4.8e-15, 5.7e-15]}, "kT = 5 eV": {"value": 2.7e-14, "with_the_methods'_highest_and_lowest_ionisation_energies": [2.7e-14, 2.9e-14]}, "kT = 10 eV": {"value": 1.3e-13, "with_the_methods'_highest_and_lowest_ionisation_energies": [1.3e-13, 1.3e-13]}}, "on_G₀W₀'s_levels": {"G₀W₀_levels_[binding_eV,kinetic_eV,electrons,make-up]": [[8.2, 32.7, 2, "93% C 2p"], [9.1, 31.0, 2, "85% C 2p"], [11.2, 29.9, 2, "90% C 2p"], [12.2, 31.6, 2, "60% C 2p, 34% H 1s"], [12.3, 35.4, 2, "57% C 2p, 39% H 1s"], [12.4, 41.5, 2, "62% C 2p, 22% H 1s"], [13.0, 47.9, 2, "62% C 2p, 21% H 1s"], [13.2, 31.8, 2, "67% C 2p, 30% H 1s"], [14.3, 46.7, 2, "66% C 2p, 25% H 1s"], [14.4, 33.1, 2, "72% C 2p, 23% H 1s"], [15.5, 60.7, 2, "58% C 2p, 25% H 1s"], [15.7, 30.0, 2, "65% C 2p, 27% H 1s"], [16.7, 263.5, 6, "86% Zn 3d"], [16.8, 298.4, 4, "98% Zn 3d"], [18.3, 45.0, 4, "36% C 2p, 31% H 1s"], [21.4, 38.4, 2, "49% C 2s, 25% H 1s"], [21.6, 43.1, 2, "47% C 2s, 23% H 1s"], [24.6, 40.0, 4, "69% C 2s"], [90.4, 150.6, 6, "100% Zn 3p", "DFT's"], [137.7, 78.8, 2, "99% Zn 3s", "DFT's"], [279.3, 435.5, 12, "99% C 1s", "DFT's"]], "BEB_cross_section_Å²": {"10 eV": 0.519, "12 eV": 1.35, "15 eV": 3.52, "20 eV": 7.65, "30 eV": 13.6, "50 eV": 18.5, "70 eV": 19.5, "100 eV": 19.0, "200 eV": 15.4, "500 eV": 9.37, "1000 eV": 5.82}, "its_peak": {"eV": 74, "Å²": 19.5}, "BEB_rate_coefficient_for_Maxwellian_electrons_m³_per_s": {"kT = 2 eV": 7.6e-16, "kT = 3 eV": 5.1e-15, "kT = 5 eV": 2.9e-14, "kT = 10 eV": 1.4e-13}, "agreement": "Its first level, at 8.24 eV, is 1% above ωB97M-V's vertical ionisation energy. Its peak is 9% above that on Hartree–Fock's levels, and its rate at kT = 3 eV is 4% above theirs."}, "in_ωB97M-V": {"dipole_moment_D": 0.99, "mean_polarisability_Å³": 15.8}, "atoms_in_ωB97X-D3(BJ)_Å": "Zn 0.000 0.000 0.000; C 2.620 -1.804 -1.863; C 2.127 -1.733 -0.620; C 1.889 -0.485 0.173; H 2.937 -0.905 -2.404; H 2.733 -2.763 -2.378; H 1.831 -2.674 -0.132; H 2.141 -0.633 1.236; H 2.503 0.349 -0.206; C -1.907 0.399 -0.197; C -2.658 -0.896 -0.182; C -3.270 -1.448 0.874; H -2.080 0.951 -1.136; H -2.218 1.049 0.638; H -2.669 -1.454 -1.129; H -3.301 -0.942 1.846; H -3.768 -2.419 0.800", "run_times": ["ωB97X-D3(BJ) relaxations of a neutral species, with its vibrations, and its single points in four functionals and with spin–orbit coupling, and its ions at that structure, its Hartree–Fock orbitals and its dipole in small fields, in PySCF (17 atoms): 443 s on 8 vCPUs (Intel Xeon).", "ωB97X-D3(BJ) single points of a neutral and its cation, with the neutral's Hartree–Fock orbitals and G0W0 levels, in PySCF (17 atoms): 134 s on 8 vCPUs (AMD EPYC)."]}